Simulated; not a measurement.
{"formula": "Pt2Al3", "space_group": "P-3m1", "property": "relaxed structure and ground state", "method": {"name": "vdW-DF-cx", "program": "VASP 6.6.1", "in_general": "The crystal is relaxed with density functional theory in VASP, a plane-wave PAW code, using vdW-DF-cx, a nonlocal van der Waals functional, with spin. DFT starts from a learned potential's guess (PET-MAD or PET-OMat) where that lies near the starting structure, and from the starting structure too where the guess goes far. A few collinear magnetic orders are tried wherever a moment survives, and the relaxation keeps the starting symmetry unless such an order lowers it. All this is at 0 K, for perfectly ordered crystals, without zero-point energy, spin–orbit coupling or a Hubbard U. VASP gives the energies, forces and stresses, and our own optimiser moves the atoms and the cell, with the stress corrected for the finite cutoff."}, "values": {"volume_Å3_per_atom": 15.98, "density_g_per_cm3": 9.79, "formation_energy_eV_per_atom": -0.98, "band_gap_eV": 0.0, "magnetic_order": "none"}, "structure": {"cell": {"a": 4.21, "c": 5.204}, "sites": [["Pt", "2d", "1/3", "2/3", 0.1661], ["Al", "1a", 0, 0, 0], ["Al", "2d", "1/3", "2/3", 0.647]], "relaxed_in": "vdW-DF-cx", "starting_structure": "a calculated one from the Materials Project", "before_relaxation": {"space_group": "P-3m1", "cell": {"a": 4.207, "c": 5.189}, "sites": [["Pt", "2d", "1/3", "2/3", 0.1661], ["Al", "1a", 0, 0, 0], ["Al", "2d", "1/3", "2/3", 0.6468]]}}, "notes_on_the_results": {"notes": ["Relaxed Pt₂Al₃: space group P-3m1, 5 atoms in the primitive cell, 15.98 Å³ per atom, 9.79 g/cm³", "Neighbours: Pt has 8 Al at 2.50 to 2.70 Å and 3 Pt at 2.98 Å. Al1 has 6 Pt at 2.58 Å and 6 Al at 3.05 Å. Al2 has 5 Pt (1 at 2.50, 3 at 2.62 and 1 at 2.70 Å) and 6 Al (3 at 2.87 and 3 at 3.05 Å).", "Formation energy: −0.980 eV per atom, from fcc Pt (space group Fm-3m) and fcc Al (space group Fm-3m).", "Magnetism: no moments. No lower state came from starting with parallel spins.", "Band gap (vdW-DF-cx): none, so it is a metal. The density of states at the Fermi level, averaged over about 0.1 eV, is 0.18 per eV per atom."]}, "run_times": {"this_calculation": ["VASP, vdW-DF-cx single point, 4 runs (5 atoms): from 20 s (72 k-points, spin-polarised, light settings) to 45 s (800 k-points) on 16 vCPUs, summing to 1.9 min.", "The learned potential PET-OMat, finite-difference Hessian to precondition DFT's relaxation, 2 runs (5 atoms): 10 to 11 s each on 4 vCPUs.", "VASP, vdW-DF-cx relaxation, 2 runs (5 atoms, 3 steps): 74 s (288 k-points) and 97 s (800 k-points) on 16 vCPUs (Intel Xeon).", "VASP, vdW-DF-cx single point with band energies (5 atoms, 800 k-points, bands at 208 k-points): 57 s on 16 vCPUs (AMD EPYC).", "Together these used 93 vCPU-minutes."]}}